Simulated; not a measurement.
{"formula": "Cr(Se2O5)(SeO4)", "space_group": "Cc", "property": "refractive index and optical absorption", "method": {"name": "r²SCAN by independent particles, moved to HSE06's gap, without excitons, local fields, phonons or spin–orbit coupling", "program": "dft", "known_error": "We have no test on magnets, and in our tests on 54 other crystals with direct gaps over 1.2 eV, it missed the refractive index measured below the gap by 3% on average."}, "notes": ["HSE06 can hold up moments and open a false gap in a compound that is really a metal, as many with one d electron or a mixed valence are.", "The onsets share the error of HSE06's gap. In our tests on 44 magnetic insulators of 3d metals, HSE06 missed the measured gap, mostly an edge of absorption, by 0.7 eV on average, and was usually too wide.", "The remaining notes are on the crystal's structure and ground state.", "r²SCAN can choose the wrong magnetic order, or give one to a crystal that really has none."], "caution": "Some of these results are doubtful; see the notes after them.", "structure": {"cell": {"a": 13.767, "b": 7.737, "c": 9.07, "beta": 127.82}, "sites": [["Cr", "4a", 0, 0.243, 0], ["Se", "4a", 0.0759, 0.4597, 0.7878], ["Se", "4a", 0.2496, 0.0062, 0.2571], ["Se", "4a", 0.3708, 0.478, 0.6357], ["O", "4a", 0.0579, 0.4562, 0.9554], ["O", "4a", 0.0651, 0.324, 0.2461], ["O", "4a", 0.1479, 0.1517, 0.0837], ["O", "4a", 0.1858, 0.0917, 0.832], ["O", "4a", 0.2383, 0.4378, 0.9164], ["O", "4a", 0.3111, 0.1057, 0.6855], ["O", "4a", 0.351, 0.154, 0.4206], ["O", "4a", 0.4232, 0.3286, 0.2463], ["O", "4a", 0.4509, 0.4665, 0.5519]], "relaxed_in": "r²SCAN", "starting_structure": "a calculated one from the Alexandria database"}, "values": {"refractive_index_at_long_wavelengths": 2.03, "electronic_permittivity": 4.12, "refractive_index_at_589_nm": 2.16, "refractive_index_at_589_nm_by_polarisation": {"along b": 2.04, "at 6° from c": 2.05, "nearly perpendicular to the bc plane": 2.38}, "birefringence_at_long_wavelengths": 0.192, "birefringence_at_589_nm": 0.344, "abbe_number": null, "onset_of_direct_absorption_at_1_per_μm_eV": 1.9, "onset_above_band_gap_eV": 0.21, "onset_of_direct_absorption_at_10_per_μm_eV": 2.68, "direct_absorption_at_589_nm_per_μm": 3.1, "efficiency_of_an_ideal_solar_cell_0.5_μm_thick_by_direct_absorption_percent": 21.1}, "ground_state": {"method": "r²SCAN", "program": "dft", "energy_above_hull_meV_per_atom": 73, "magnetic_order": "ferromagnetic"}, "notes_on_the_results": {"notes": ["Every transition is moved up by 1.45 eV, which makes the least direct gap 1.87 eV, as in HSE06. The band gap in HSE06 is 1.69 eV, and without phonons nothing is absorbed between the two.", "The transition across r²SCAN's least direct gap, at Γ, is forbidden or nearly so: its Kane energy 2|p|²/m is under 0.01 eV. No transition at that point up to 3.0 eV higher has a mean Kane energy of 1 eV.", "The polarisations' onsets lie close together: their spread, from where one reaches 1 per μm to where all do, is 0.05 eV.", "Up to 9 eV, the mean ε₂, smoothed by 0.1 eV, has peaks of 1.7 at 2.8 eV and 3.9 at 6.7 eV.", "Light of 589 nm lies above the direct gap, so the index there is the real part of a complex one, which we haven't tested and which can change fast with the wavelength. The mean index doesn't rise from 656 nm to 486, where it is 2.26 and 2.24, so it has no Abbe number.", "Sunlight (AM1.5G) offers 22.8 mA/cm² above the band gap of 1.69 eV, of which a film 500 nm thick on a mirror, with no reflection at its front, absorbs 16.6 by direct transitions. With only the radiative loss of a perfect absorber with that gap, a film's efficiency would be 21.1%. That is as uncertain as the absorption near the edge.", "The shift exceeds the gap that it corrects, so the strength of the absorption near the edge is uncertain. Where that absorption is strong, the index is uncertain too, even at long wavelengths. In a magnet one shift for all transitions is crude, and those within an ion's own shell, which colour many such crystals, are missing.", "The remaining notes are on the crystal's structure and ground state.", "Without a U, the gap in r²SCAN of a compound with moments on an open d shell can be several times too narrow."]}, "run_times": {"this_property": ["HSE06 single point with band energies (26 atoms, 3×3×3 k-mesh, bands at 7 k-points, spin-polarised): 2.9 min on 16 vCPUs (AMD EPYC).", "r²SCAN single point with independent-particle optics (26 atoms, 128 k-points, 209 bands, k·p interpolation between the k-points, spin-polarised): 2.6 min on 16 vCPUs (AMD EPYC).", "r²SCAN single point with independent-particle optics (26 atoms, 128 k-points, 1 k-point for the optics, 41 empty bands, spin-polarised): 2.6 min on 16 vCPUs (AMD EPYC).", "Together these used 2.1 vCPU-hours."]}}